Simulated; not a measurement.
{"formula": "OsOCl2", "space_group": "Immm", "property": "a calculation that gave no result", "of": {"calculation": "magnetocrystalline anisotropy", "settings": {"functional": "r2SCAN", "self-consistent": false}}, "method": {"name": "magnetocrystalline anisotropy, for the crystal as relaxed in r²SCAN+rVV10", "program": "dft"}, "notes": ["The remaining notes are on the crystal's structure and ground state.", "Without a U, the gap in r²SCAN+rVV10 of a compound with moments on an open d shell can be several times too narrow.", "r²SCAN+rVV10 can choose the wrong magnetic order, or give one to a crystal that really has none."], "caution": "The crystal's structure or ground state is in some doubt; see the notes after the results.", "structure": {"cell": {"a": 3.59, "b": 3.694, "c": 10.991}, "sites": [["Os", "2a", 0, 0, 0], ["O", "2d", 0.5, 0, 0.5], ["Cl", "4j", 0.5, 0, 0.1435]], "relaxed_in": "r²SCAN+rVV10", "starting_structure": "a calculated one from the Materials Project"}, "ground_state": {"method": "r²SCAN+rVV10", "program": "dft", "energy_above_hull_meV_per_atom": 0, "magnetic_order": "antiferromagnetic"}, "notes_on_the_results": {"notes": ["The anisotropy is not settled, since second variation couldn't be solved, and self-consistent runs alone aren't made for an order of so low a symmetry. The finest k-mesh has 108 points, with a smearing of 0.05 eV.", "The remaining notes are on the crystal's structure and ground state.", "The ground state leaves out spin–orbit coupling, which is strong on Os, and can change or remove the moments, and with them the order and any gap.", "By the formula's charges, its Os has four 5d electrons, and in an octahedron spin–orbit coupling usually leaves such an ion with no moment (J = 0). So the real crystal may well have no moments on Os, and no order of them. In our tests K₂OsBr₆ and Ba₂YIrO₆ kept their moments even with the coupling, though both are really non-magnetic (Warzanowski et al., doi:10.1103/PhysRevB.108.125120, 2023; and Hammerath et al., arXiv:1707.06027, 2017)."]}, "run_times": {"this_calculation": ["r²SCAN single point with force-theorem magnetic anisotropy, stopped by an error (8 atoms, 108 k-points, spin-polarised): 15 s on 16 vCPUs (AMD EPYC).", "r²SCAN single point (8 atoms, 108 k-points, spin-polarised): 15 s on 4 vCPUs (AMD EPYC).", "pymatgen, Ewald sums of magnetic dipoles: 2 s on 4 vCPUs (AMD EPYC).", "Together these used 5.1 vCPU-minutes."]}}